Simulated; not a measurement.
{"material": "amorphous SiO₂/largely crystalline HfO₂ with an oxide layer of 75% Ga and 25% Ge", "family": "dipole layers between amorphous silica and largely crystalline hafnia", "design": {"dopant": "Ge", "codopant": "Ga", "share": 75}, "added_cations_1e14_per_cm2": {"Ga": 5.44, "Ge": 1.81}, "method": "Learned potentials made this structure. NEP89 quenched the two films, and PET-MAD relaxed them, and then, with every mass set to 25 u, melted the middle of the stack at 5000 K, held it at 3200 K for 4.5 ps, cooled it to 1400 K in 9 ps and then to 100 K, and relaxed it. r²SCAN at 500 eV (PAW, Γ point, dipole correction) then relaxed it for up to 12 steps, towards 0.12 eV/Å. Atoms tagged 0 stayed where the potentials put them, and those tagged 2 moved as one body. The undoped stacks' and crystalline oxides' values were calculated beforehand in the DFT code, with the same PAW files. A threshold shift is the vacuum step of a blank, which is the same stack with a layer of HfO₂, less this stack's.", "check_against_measurements": "This method missed its check: for six elements, differences between mean shifts were 0.32 V off, where 0.25 was allowed and predicting no change gives 0.44. That supports a large change's direction, and not its size. The other quantities are unchecked. No measured shift was compared for Ga. No measured shift was compared for Ge.", "limits": "There is no silicon channel, gate metal or fixed charge, and the layer was put at the interface by hand. The potentials have no explicit long-range electrostatics. PET-MAD's energies favour large dipoles more than r²SCAN's do, so it probably exaggerates differences between layers. The slab's free faces can set its gap. The melt's height is fixed by an assumed volume for each oxide, which the added thickness mostly repeats.", "note": "This is one small glass. Its step scatters from glass to glass by 0.6 to 1.2 V, depending on the layer, so only the mean of many is a prediction. A state's shares are as the DFT code divides it among the atoms, and another division would give other shares.", "zero_of_the_shifts": "The blank only adds HfO₂ to HfO₂, which should shift nothing, yet its vacuum step lies 0.26 ± 0.05 V from that of the stack with no layer, for an unknown cause. So the zero of these shifts is unsure by about that much, and those from the blank were mostly more negative than the measured ones.", "threshold_shift_of_all_cells_V": {"mean": 0.175, "standard_error": 0.072, "cells": 128, "mean_from_the_stack_with_no_layer": 0.44}, "r2SCAN": {"vacuum_step_hafnia_less_silica_eV": -1.354, "slab_gap_eV": 3.817, "highest_filled_state_shares": {"Si": 0.0, "O": 0.96, "Hf": 0.04, "Ga": 0.0, "Ge": 0.0}, "lowest_empty_state_shares": {"Si": 0.03, "O": 0.53, "Hf": 0.09, "Ga": 0.32, "Ge": 0.02}, "threshold_shift_V": -0.174, "largest_force_left_eV_per_angstrom": 0.094, "dopants": {"Ga": {"effective_coordination_number": 3.94, "oxygen_bond_angstrom": 1.864, "share_of_its_oxygens_on_Si": 0.37, "share_of_its_oxygens_on_Hf": 0.58}, "Ge": {"effective_coordination_number": 4.36, "oxygen_bond_angstrom": 1.774, "share_of_its_oxygens_on_Si": 0.67, "share_of_its_oxygens_on_Hf": 0.22}}, "Si_O_Si_bridges": 41, "oxygens_on_one_Si": 15, "O_O_bonds": 0}, "structure_from_the_learned_potentials": {"cell_angstrom": [10.5, 10.5, 29.0], "elements": "Si O O O O O O O O O Si O Si O O Si Si Si O O O O Si O O O O O Si O O Si O O O Si Si O O O O O O O O Si O Si O O Si Si Si O Si Si Si Si O O Si O O Si O O O Si O O Si O O O Hf Hf Hf O O Hf Hf O O O O Hf O O O Hf O O Hf O O O Hf O O Hf Hf Hf O Hf O O O O Hf O Hf O O O Hf Hf O O O O Hf O Hf O Hf O O O O Hf O O O O O O O Hf O O O O Hf Hf O O O Ga Ge O O Ga O O O O Ga Ge O Ga O Ga O O Ga", "tags": "101111111000101100001001001001001111110001001000101111111000110011000111211211111111222211121212121221211221222221112122212122121222112111211222111111111111111111111", "positions_angstrom": [[6.774, 4.188, 11.789], [1.604, 3.578, 8.757], [9.016, 1.689, 9.637], [0.86, 10.41, 10.44], [7.281, 5.644, 12.238], [8.105, 9.76, 10.04], [8.039, 3.22, 11.519], [5.875, 4.484, 10.436], [4.016, 9.946, 13.37], [5.848, 6.997, 9.12], [1.526, 3.075, 7.224], [8.261, 9.441, 5.493], [9.286, 2.268, 11.104], [1.726, 1.472, 7.159], [6.649, 0.482, 12.024], [0.567, 7.535, 12.891], [8.939, 3.014, 6.139], [4.393, 4.19, 7.166], [9.164, 0.213, 7.616], [5.529, 4.785, 6.108], [3.961, 0.72, 10.659], [5.599, 0.946, 6.322], [9.341, 0.075, 5.998], [0.352, 9.135, 12.696], [7.541, 5.536, 7.677], [2.897, 3.779, 6.56], [6.332, 1.62, 14.995], [0.413, 10.182, 5.736], [8.28, 0.438, 8.936], [2.167, 4.645, 11.184], [4.138, 5.215, 8.399], [7.196, 8.347, 6.125], [9.976, 6.756, 11.974], [7.53, 8.483, 12.2], [0.41, 7.923, 9.818], [0.482, 0.1, 12.011], [1.411, 9.152, 9.563], [5.64, 6.258, 16.234], [1.435, 9.415, 7.976], [3.192, 10.084, 6.088], [8.231, 4.339, 5.436], [9.632, 1.012, 12.105], [5.116, 2.912, 7.862], [6.744, 0.899, 8.651], [8.434, 6.847, 9.832], [7.1, 5.345, 6.118], [7.702, 2.66, 7.163], [7.386, 6.855, 8.621], [2.939, 8.848, 10.017], [7.171, 6.848, 5.437], [1.023, 4.154, 10.156], [4.983, 5.711, 9.724], [1.875, 0.344, 16.637], [0.157, 3.105, 11.015], [4.23, 9.829, 9.874], [9.957, 6.736, 10.34], [6.966, 9.615, 11.2], [1.708, 10.411, 6.72], [7.702, 8.119, 7.655], [9.097, 1.572, 5.347], [5.353, 2.706, 14.326], [6.011, 3.518, 13.084], [4.488, 10.1, 8.317], [6.295, 1.896, 7.46], [2.04, 7.041, 12.406], [1.643, 0.884, 12.828], [5.653, 8.899, 6.143], [4.717, 10.113, 6.708], [10.487, 3.394, 6.65], [0.045, 5.371, 9.745], [2.995, 5.767, 12.015], [4.088, 6.299, 10.927], [4.629, 6.016, 23.652], [8.881, 4.221, 18.023], [4.942, 6.129, 18.317], [6.068, 9.519, 22.126], [10.158, 2.619, 18.481], [3.536, 6.051, 19.83], [3.297, 7.211, 15.22], [7.526, 0.871, 19.492], [2.302, 7.79, 19.523], [2.54, 9.679, 15.33], [1.083, 1.224, 17.844], [8.097, 9.575, 16.164], [2.188, 6.018, 23.601], [0.818, 2.518, 22.12], [9.88, 9.518, 23.652], [4.953, 0.769, 21.834], [3.682, 7.842, 17.983], [2.421, 4.324, 19.415], [1.006, 6.077, 19.976], [10.202, 7.768, 21.838], [4.899, 9.487, 18.387], [4.954, 7.767, 21.839], [5.401, 7.266, 13.718], [10.204, 4.269, 21.836], [1.567, 7.914, 15.928], [2.188, 2.518, 23.594], [8.818, 6.057, 19.893], [8.734, 4.267, 23.229], [6.071, 2.518, 22.131], [7.462, 4.187, 19.538], [9.88, 6.018, 23.652], [7.73, 7.771, 19.562], [3.667, 9.61, 19.917], [4.954, 4.267, 21.838], [2.229, 0.766, 21.639], [4.127, 1.889, 13.525], [0.819, 6.019, 22.126], [2.188, 9.522, 23.599], [3.481, 4.266, 23.227], [7.439, 2.521, 23.608], [7.482, 4.264, 21.645], [6.145, 0.602, 17.87], [10.107, 5.884, 18.399], [7.213, 7.63, 16.229], [7.481, 0.773, 21.645], [1.138, 2.501, 20.014], [7.48, 7.768, 21.644], [4.629, 9.517, 23.65], [3.482, 0.766, 23.224], [8.835, 2.496, 19.943], [6.068, 6.017, 22.128], [6.299, 6.028, 19.947], [3.483, 7.766, 23.228], [7.438, 9.521, 23.599], [3.457, 4.863, 17.633], [2.231, 4.27, 21.64], [1.148, 9.533, 19.895], [8.733, 7.767, 23.228], [9.882, 2.516, 23.649], [10.202, 0.767, 21.834], [5.563, 9.211, 15.934], [8.664, 7.158, 17.547], [4.629, 2.515, 23.653], [0.875, 4.268, 18.105], [6.245, 7.878, 18.159], [2.335, 0.723, 19.514], [7.439, 6.019, 23.601], [2.196, 1.53, 15.523], [8.836, 1.208, 17.745], [2.231, 7.768, 21.644], [0.818, 9.518, 22.124], [8.734, 0.767, 23.229], [6.356, 9.58, 20.004], [4.735, 3.668, 15.5], [5.973, 4.256, 18.128], [6.685, 0.277, 16.119], [7.067, 7.102, 13.114], [6.345, 2.459, 20.012], [8.772, 9.471, 19.101], [9.42, 9.972, 17.43], [0.568, 9.705, 16.602], [3.508, 2.553, 18.844], [1.061, 7.248, 17.731], [5.526, 9.148, 10.592], [4.487, 5.75, 14.835], [2.789, 0.643, 14.09], [8.012, 7.027, 14.557], [4.874, 0.711, 12.192], [3.64, 5.118, 13.344], [4.392, 8.621, 14.614], [3.161, 0.032, 17.639], [0.437, 7.267, 14.492], [4.512, 3.344, 17.431]]}, "structure_after_r2SCAN": {"cell_angstrom": [10.5, 10.5, 29.0], "elements": "Si O O O O O O O O O Si O Si O O Si Si Si O O O O Si O O O O O Si O O Si O O O Si Si O O O O O O O O Si O Si O O Si Si Si O Si Si Si Si O O Si O O Si O O O Si O O Si O O O Hf Hf Hf O O Hf Hf O O O O Hf O O O Hf O O Hf O O O Hf O O Hf Hf Hf O Hf O O O O Hf O Hf O O O Hf Hf O O O O Hf O Hf O Hf O O O O Hf O O O O O O O Hf O O O O Hf Hf O O O Ga Ge O O Ga O O O O Ga Ge O Ga O Ga O O Ga", "tags": "101111111000101100001001001001001111110001001000101111111000110011000111211211111111222211121212121221211221222221112122212122121222112111211222111111111111111111111", "positions_angstrom": [[6.817, 4.304, 11.734], [1.604, 3.578, 8.757], [8.975, 1.718, 9.627], [0.788, 10.47, 10.361], [7.386, 5.753, 12.129], [8.112, 9.758, 10.023], [8.045, 3.285, 11.514], [5.911, 4.539, 10.388], [3.979, 10.139, 13.188], [5.848, 6.997, 9.12], [1.526, 3.075, 7.224], [8.261, 9.441, 5.493], [9.26, 2.306, 11.086], [1.726, 1.472, 7.159], [6.668, 0.617, 11.92], [0.591, 7.643, 12.882], [8.939, 3.014, 6.139], [4.393, 4.19, 7.166], [9.164, 0.213, 7.616], [5.529, 4.785, 6.108], [3.998, 0.85, 10.551], [5.599, 0.946, 6.322], [9.341, 0.075, 5.998], [0.422, 9.243, 12.659], [7.541, 5.536, 7.677], [2.897, 3.779, 6.56], [6.394, 1.853, 14.785], [0.413, 10.182, 5.736], [8.28, 0.438, 8.936], [2.174, 4.638, 11.168], [4.138, 5.215, 8.399], [7.196, 8.347, 6.125], [9.955, 6.873, 11.999], [7.556, 8.642, 12.228], [0.426, 7.945, 9.82], [0.476, 0.19, 11.939], [1.399, 9.194, 9.563], [5.561, 6.53, 16.084], [1.435, 9.415, 7.976], [3.192, 10.084, 6.088], [8.231, 4.339, 5.436], [9.597, 1.05, 12.086], [5.116, 2.912, 7.862], [6.744, 0.899, 8.651], [8.445, 6.868, 9.82], [7.1, 5.345, 6.118], [7.702, 2.66, 7.163], [7.386, 6.855, 8.621], [2.918, 8.947, 10.072], [7.171, 6.848, 5.437], [1.019, 4.163, 10.15], [4.976, 5.73, 9.705], [1.782, 0.71, 16.433], [0.144, 3.114, 10.991], [4.225, 9.899, 9.877], [9.96, 6.781, 10.361], [6.961, 9.704, 11.176], [1.708, 10.411, 6.72], [7.702, 8.119, 7.655], [9.097, 1.572, 5.347], [5.335, 2.916, 14.233], [5.985, 3.775, 13.03], [4.488, 10.1, 8.317], [6.295, 1.896, 7.46], [2.009, 7.084, 12.322], [1.652, 1.045, 12.64], [5.653, 8.899, 6.143], [4.717, 10.113, 6.708], [10.487, 3.394, 6.65], [0.05, 5.403, 9.793], [2.959, 5.806, 11.967], [4.068, 6.319, 10.892], [4.486, 6.397, 23.452], [8.74, 4.588, 17.835], [4.806, 6.482, 18.116], [5.924, 9.9, 21.925], [10.018, 2.983, 18.262], [3.39, 6.454, 19.6], [3.304, 7.498, 14.976], [7.394, 1.221, 19.285], [2.144, 8.178, 19.323], [2.5, 10.013, 15.201], [0.981, 1.617, 17.619], [8.081, 9.834, 16.022], [2.044, 6.399, 23.4], [0.674, 2.899, 21.92], [9.736, 9.899, 23.451], [4.81, 1.15, 21.634], [3.471, 8.234, 17.68], [2.268, 4.706, 19.217], [0.871, 6.425, 19.8], [10.058, 8.149, 21.637], [4.753, 9.85, 18.177], [4.811, 8.148, 21.638], [5.429, 7.366, 13.523], [10.06, 4.65, 21.636], [1.663, 8.231, 15.876], [2.044, 2.899, 23.393], [8.685, 6.408, 19.742], [8.59, 4.647, 23.028], [5.927, 2.899, 21.93], [7.337, 4.55, 19.351], [9.736, 6.398, 23.451], [7.579, 8.125, 19.374], [3.522, 9.946, 19.702], [4.81, 4.648, 21.637], [2.085, 1.146, 21.438], [4.141, 2.074, 13.412], [0.675, 6.4, 21.925], [2.044, 9.902, 23.398], [3.338, 4.646, 23.026], [7.295, 2.901, 23.407], [7.338, 4.644, 21.444], [6.032, 0.918, 17.632], [9.965, 6.243, 18.24], [7.13, 7.932, 16.067], [7.337, 1.154, 21.444], [0.984, 2.875, 19.808], [7.337, 8.148, 21.444], [4.485, 9.898, 23.449], [3.338, 1.147, 23.023], [8.701, 2.853, 19.727], [5.924, 6.397, 21.927], [6.16, 6.411, 19.746], [3.339, 8.147, 23.027], [7.294, 9.902, 23.398], [3.333, 5.19, 17.43], [2.088, 4.65, 21.439], [1.0, 9.924, 19.686], [8.589, 8.148, 23.027], [9.738, 2.897, 23.448], [10.058, 1.148, 21.633], [5.577, 9.463, 15.644], [8.507, 7.507, 17.446], [4.485, 2.896, 23.452], [0.743, 4.64, 17.904], [6.075, 8.234, 17.963], [2.202, 1.115, 19.313], [7.295, 6.4, 23.4], [2.086, 1.851, 15.278], [8.735, 1.523, 17.546], [2.087, 8.148, 21.443], [0.675, 9.899, 21.924], [8.59, 1.148, 23.028], [6.207, 9.957, 19.799], [4.71, 3.821, 15.433], [5.821, 4.618, 17.991], [6.683, 0.532, 15.928], [7.131, 7.186, 13.024], [6.213, 2.811, 19.804], [8.64, 9.826, 18.942], [9.38, 10.285, 17.291], [0.528, 10.026, 16.463], [3.377, 2.919, 18.72], [0.906, 7.628, 17.621], [5.511, 9.208, 10.616], [4.445, 5.985, 14.698], [2.766, 0.872, 13.936], [7.998, 7.144, 14.513], [4.902, 0.898, 12.084], [3.586, 5.2, 13.32], [4.457, 8.794, 14.323], [3.08, 0.464, 17.451], [0.524, 7.462, 14.499], [4.394, 3.65, 17.306]]}, "run_times": ["melt and quench of 2 cells with the learned potential PET-MAD, 64 runs (165 atoms): 2,608 to 5,691 s each on 4 vCPUs (AMD EPYC, Intel Xeon).", "r²SCAN relaxation, 128 runs (165 atoms): 103 to 816 s each on 16 vCPUs (AMD EPYC, Intel Xeon).", "HSE06 single point, 4 runs (165 atoms): 396 to 759 s each on 16 vCPUs (AMD EPYC)."]}